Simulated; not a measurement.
{"formula": "Mo9Se11", "space_group": "Cmcm", "property": "relaxed structure and formation energy", "method": {"name": "r²SCAN", "program": "dft", "known_error": "On compounds other than oxides and halides in our tests, it missed measured formation enthalpies by 0.06 eV per atom and volumes by 1.6% on average. Its competing phases and elements may have used one too. Put on one zero, their energies agreed within 0.13 meV per atom in nine of ten, but about one magnetic run in fifty ended in another state."}, "notes": ["A learned potential took the relaxation's first steps, and DFT finished it. No distortion of lower symmetry was looked for, except any that an order of spins or orbitals brings, so the crystal may be unstable against one.", "The hull is built from a list of measured and predicted phases of these elements, in the same method. Most of those were relaxed by a learned potential and then loosely by DFT, which in a few left the potential's cell as it was.", "In our tests the cohesive energies of 22 transition metals missed by 0.4 eV per atom on average, and a compound carries its elements' errors in proportion.", "The states at the Fermi level are averaged over about 0.1 eV.", "A label such as Mo1 counts that element's sites, in the structure's order.", "The formation energy is relative to bcc Mo and trigonal Se.", "A real form can lie above another if it is made at high pressure or temperature. DFT can also misrank two forms, as r²SCAN puts rutile above anatase, and hcp Co above bcc."], "caution": "Some of these results are doubtful; see the notes after them.", "structure": {"cell": {"a": 12.064, "b": 13.185, "c": 11.221}, "sites": [["Mo", "4c", 0, 0.1462, 0.25], ["Mo", "8f", 0, 0.3202, 0.13], ["Mo", "8g", 0.1881, 0.3788, 0.25], ["Mo", "16h", 0.1898, 0.2071, 0.1302], ["Se", "4c", 0, 0.4879, 0.25], ["Se", "8f", 0, 0.1495, 0.019], ["Se", "8g", 0.1442, 0.763, 0.25], ["Se", "8g", 0.1779, 0.0395, 0.25], ["Se", "16h", 0.1735, 0.3803, 0.0195]], "relaxed_in": "r²SCAN", "before_relaxation": {"source": "a calculated one from the Materials Project", "space_group": "Cmcm", "cell": {"a": 12.101, "b": 13.39, "c": 11.179}, "sites": [["Mo", "4c", 0, 0.1469, 0.25], ["Mo", "8f", 0, 0.322, 0.1285], ["Mo", "8g", 0.1899, 0.3829, 0.25], ["Mo", "16h", 0.1911, 0.2096, 0.1298], ["Se", "4c", 0, 0.4879, 0.25], ["Se", "8f", 0, 0.1543, 0.0176], ["Se", "8g", 0.1427, 0.7712, 0.25], ["Se", "8g", 0.1772, 0.0433, 0.25], ["Se", "16h", 0.1739, 0.382, 0.0182]]}}, "values": {"formation_energy_eV_per_atom": -0.557, "energy_above_hull_meV_per_atom": 60, "cohesive_energy_eV_per_atom": 4.48, "band_gap_eV": 0.0, "states_at_fermi_level_per_eV_per_atom": 0.55, "unenhanced_sommerfeld_coefficient_mJ_per_K2_per_mol_of_atoms": 1.3, "density_g_per_cm3": 6.45, "volume_Å3_per_atom": 22.31, "magnetic_order": "antiferromagnetic", "kind_of_order_is_decided_in_this_method": false, "net_moment_μB_per_formula_unit": 0.0, "dimensions_of_bonding": 3, "is_polar": false, "nearest_neighbours_Å": {"Mo–Se": 2.52}, "neighbours": {"Mo1 and Mo2": "4 Se at 2.56 to 2.59 Å and 6 Mo at 2.66 to 2.77 Å", "Mo3 and Mo4": "5 Se at 2.52 to 2.72 Å and 4 Mo at 2.63 to 2.77 Å", "Se1 and Se2": "4 Mo at 2.57 to 2.72 Å", "Se3": "3 Mo (2 at 2.52 and 1 at 2.53 Å)", "Se4 and Se5": "4 Mo at 2.56 to 2.66 Å"}, "lowest_mixture_of_other_formulas": [{"formula": "MoSe2", "space_group": "R3m", "share_of_atoms": 0.825, "formation_energy_eV_per_atom": -0.749, "structure_is_from": "the Materials Project"}, {"formula": "Mo", "share_of_atoms": 0.175}], "energy_above_that_mixture_meV_per_atom": 60}, "measured": ["Measured on Mo9Se11 (P63/m): volume 23.29 Å³/atom (293 K, diffraction)."], "notes_on_the_results": {"notes": ["Through their 4 Se, Mo1 and Mo2 each share edges with 4 Mo, and corners with 4 Mo (Mo–Se–Mo 62 to 161°). Through its 5 Se, Mo3 shares edges with 4 Mo, and corners with 6 Mo (Mo–Se–Mo 115 to 161°). Through its 5 Se, Mo4 shares edges with 5 Mo, and corners with 4 Mo (Mo–Se–Mo 115 to 134°).", "Another structure of this formula, a measured one (COD 4327371) in space group P6_3/m, lies 8 meV per atom below the crystal. That structure has a formation energy of −0.566 eV per atom and 24.1 Å³ per atom, and is listed with 40 atoms in its primitive cell. On its own mesh of k-points, that structure's gap is zero in r²SCAN.", "The relaxed crystal is itself among the listed phases, one from the Materials Project, and the Materials Project or the COD lists a sample in its space group.", "The magnetic order is undecided, since the lowest states are too close to rank with confidence. DFT often gives a metal weak moments that the real one lacks, so this one's may not be real."]}, "run_times": {"relaxation_and_ground_state": ["The learned potential PET-MAD, first guess at the structure, which DFT may not use (40 atoms): 13 s on 4 vCPUs (Intel Xeon).", "r²SCAN single point, 42 runs: from 19 s (40 atoms, 36 k-points, light settings) to 6.6 min (80 atoms, 24 k-points, spin-polarised, light settings) on 16 vCPUs (AMD EPYC), summing to 91 min.", "r²SCAN relaxation (40 atoms, 60 k-points, spin-polarised, 8 steps): 4.2 min on 16 vCPUs (AMD EPYC).", "r²SCAN single point (40 atoms, 36 k-points, spin-polarised, light settings): 25 min on 16 vCPUs (AMD EPYC).", "r²SCAN single point with band energies (40 atoms, 108 k-points, bands at 55 k-points, spin-polarised): 5.5 min on 16 vCPUs (AMD EPYC).", "Together these used 33 vCPU-hours."]}}